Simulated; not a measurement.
{"formula": "Y2Cu4Zn5", "space_group": "Immm", "property": "relaxed structure and formation energy", "method": {"name": "r²SCAN", "program": "dft", "known_error": "On alloys and other crystals with few anions or none in our tests, it missed measured formation enthalpies by 0.05 eV per atom and volumes by 1.5% on average. Its competing phases and elements may have used any of our builds. Put on one zero, their energies agreed within 0.13 meV per atom in nine of ten, but about one magnetic run in fifty ended in another state."}, "notes": ["A learned potential took the relaxation's first steps, and DFT finished it. No distortion of lower symmetry was looked for, except any that an order of spins or orbitals brings, so the crystal may be unstable against one.", "The hull is built from a list of measured and predicted phases of these elements, in the same method. Most of those were relaxed by a learned potential and then loosely by DFT, which in a few left the potential's cell as it was.", "In our tests the cohesive energies of 22 transition metals missed by 0.4 eV per atom on average, and a compound carries its elements' errors in proportion.", "The states at the Fermi level are averaged over about 0.1 eV.", "A label such as Zn1 counts that element's sites, in the structure's order.", "The formation energy is relative to hcp Y (ferromagnetic in r²SCAN, unlike the real metal; the moments lower that metal by about 40 meV per Y atom), fcc Cu and hcp Zn.", "Our list of phases has no other structure of this formula, so none was compared."], "structure": {"cell": {"a": 5.095, "b": 8.358, "c": 8.45}, "sites": [["Y", "4i", 0, 0, 0.2359], ["Cu", "8l", 0, 0.3354, 0.2553], ["Zn", "2b", 0, 0.5, 0.5], ["Zn", "8n", 0.2455, 0.2798, 0]], "relaxed_in": "r²SCAN", "before_relaxation": {"source": "a calculated one from the Alexandria database", "space_group": "Immm", "cell": {"a": 5.168, "b": 8.328, "c": 8.602}, "sites": [["Y", "4i", 0, 0, 0.2272], ["Cu", "8l", 0, 0.3365, 0.2556], ["Zn", "2b", 0, 0.5, 0.5], ["Zn", "8n", 0.2475, 0.292, 0]]}}, "values": {"formation_energy_eV_per_atom": -0.251, "energy_above_hull_meV_per_atom": 84, "cohesive_energy_eV_per_atom": 3.09, "band_gap_eV": 0.0, "states_at_fermi_level_per_eV_per_atom": 0.41, "unenhanced_sommerfeld_coefficient_mJ_per_K2_per_mol_of_atoms": 0.97, "density_g_per_cm3": 7.01, "volume_Å3_per_atom": 16.35, "magnetic_order": "none", "dimensions_of_bonding": 3, "is_polar": false, "nearest_neighbours_Å": {"Cu–Zn": 2.48, "Zn–Zn": 2.5, "Y–Cu": 2.81}, "neighbours": {"Y": "6 Cu (2 at 2.81 and 4 at 2.90 Å) and 10 Zn (4 at 3.17, 2 at 3.23 and 4 at 3.32 Å)", "Cu": "5 Zn (1 at 2.48, 2 at 2.54 and 2 at 2.62 Å), 3 Cu (1 at 2.75 and 2 at 2.92 Å) and 3 Y (1 at 2.81 and 2 at 2.90 Å)", "Zn1": "4 Cu at 2.48 Å, 4 Zn at 2.67 Å and 4 Y at 3.23 Å [icosahedron]", "Zn2": "3 Zn (1 at 2.50, 1 at 2.59 and 1 at 2.67 Å), 4 Cu (2 at 2.54 and 2 at 2.62 Å) and 4 Y (2 at 3.17 and 2 at 3.32 Å)"}, "shortest_distances_of_other_pairs_Å": {"Y–Y": 3.99}, "lowest_mixture_of_other_formulas": [{"formula": "Y2Cu5Zn5", "space_group": "Pmmm", "share_of_atoms": 0.727, "formation_energy_eV_per_atom": -0.319, "structure_is_by_analogy": true}, {"formula": "YCu2Zn3", "space_group": "P6/mmm", "share_of_atoms": 0.182, "formation_energy_eV_per_atom": -0.342, "structure_is_by_analogy": true}, {"formula": "YZn2", "space_group": "Imma", "share_of_atoms": 0.091, "formation_energy_eV_per_atom": -0.453, "structure_is_by_analogy": true}], "energy_above_that_mixture_meV_per_atom": 84}, "notes_on_the_results": {"notes": ["No lower state came from starting with parallel or opposed spins."]}, "run_times": {"relaxation_and_ground_state": ["The learned potential PET-MAD, first guess at the structure, which DFT may not use (11 atoms): 13 s on 4 vCPUs (Intel Xeon).", "r²SCAN single point, 8 runs (11 atoms): from 12 s (48 k-points, spin-polarised) to 32 s (180 k-points, spin-polarised, light settings) on 4 vCPUs (AMD EPYC), summing to 2.6 min.", "r²SCAN single point, 4 runs (22 atoms, spin-polarised, light settings): from 14 s (90 k-points) to 28 s (128 k-points) on 16 vCPUs (AMD EPYC), summing to 88 s.", "r²SCAN relaxation, 2 runs (11 atoms): 13 s (500 k-points, 4 steps) and 14 s (256 k-points, 6 steps) on 16 vCPUs (AMD EPYC).", "r²SCAN single point with band energies (11 atoms, 256 k-points, bands at 228 k-points): 14 s on 16 vCPUs (AMD EPYC).", "Together these used 46 vCPU-minutes."]}}